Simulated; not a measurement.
{"formula": "ScZr4As5", "space_group": "Immm", "property": "Bader charges", "method": {"name": "r²SCAN, with Bader's analysis of the density", "program": "our DFT code", "known_error": "In our tests on over 100 crystals, our DFT code's and VASP's mean charges of an element differed by 0.01 e in the median, and by about 0.3 e at most, in perchlorates, where our DFT code's match a calculation with all the electrons."}, "notes": ["A Bader charge is not an oxidation state: in a salt it's usually smaller, and in an alloy it also counts how the atoms share the space.", "Our own script averages the atoms' charges, and gives any maximum of the density on a bond between two like atoms of a non-metal or metalloid to those atoms.", "Electrons between the atoms, as in an electride, count as an atom's unless the density has a maximum there."], "values": {"mean_charges_e": {"Sc": 1.63, "Zr": 1.69, "As": -1.68}, "mean_basin_volumes_Å3": {"Sc": 11.0, "Zr": 14.5, "As": 26.9}}, "structure": {"cell": {"a": 3.865, "b": 5.45, "c": 19.308}, "sites": [["Sc", "2a", 0, 0, 0], ["Zr", "4i", 0, 0, 0.2013], ["Zr", "4i", 0, 0, 0.3987], ["As", "2d", 0.5, 0, 0.5], ["As", "4j", 0.5, 0, 0.0993], ["As", "4j", 0.5, 0, 0.3]], "relaxed_in": "r²SCAN", "starting_structure": "a calculated one from the Alexandria database"}, "ground_state": {"method": "r²SCAN", "program": "our DFT code", "energy_above_hull_meV_per_atom": 42, "magnetic_order": "none"}, "run_times": {"this_property": ["Our DFT code, r²SCAN single point with Bader charges (10 atoms, 480 k-points): 67 s on 4 vCPUs (Intel Xeon)."]}}